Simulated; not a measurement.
{"formula": "Fe7C3", "space_group": "Pnma", "property": "the elastic constants, and the bulk, shear and Young's moduli", "method": {"name": "small strains, starting from the crystal as relaxed in OFR2", "program": "VASP 6.6.1", "run_in": "OFR2", "as_run": ["VASP strained the relaxed crystal, in OFR2."], "in_general": "The cell is strained slightly along each independent direction, its atoms are relaxed, and the elastic constants are read from the stresses, in the ground state's own method and magnetic order. The moduli are Hill's means for a dense polycrystal at 0 K. They say how a perfect crystal gives at first, and nothing of when it yields or breaks. Our DFT code, VASP or ABINIT gives the forces and stresses, and our own scripts fit the constants to them. Outside our DFT code they also relax the atoms, and they correct VASP's stress for its cutoff."}, "notes": ["VASP strained the relaxed crystal, in OFR2."], "values": {"bulk_modulus_in_GPa": null, "shear_modulus_in_GPa": null, "Young's_modulus_in_GPa": null}, "structure": {"cell": {"a": 4.495, "b": 6.803, "c": 11.662}, "sites": [["Fe", "4c", 0.0807, 0.25, 0.1276], ["Fe", "4c", 0.2683, 0.25, 0.913], ["Fe", "4c", 0.2799, 0.25, 0.6994], ["Fe", "8d", 0.0659, 0.065, 0.3084], ["Fe", "8d", 0.2489, 0.5667, 0.0165], ["C", "4c", 0.4687, 0.25, 0.0628], ["C", "8d", 0.0387, 0.0257, 0.8506]], "relaxed_in": "OFR2", "starting_structure": "a calculated one from the Materials Project"}, "notes_on_the_results": {"notes": ["Stiffness: no result. A strained cell's calculation didn't finish."]}, "run_times": {"this_calculation": ["The learned potential PET-OMat, finite-difference Hessian to precondition DFT's relaxation, 2 runs (40 atoms): 15 s each on 4 vCPUs (Intel Xeon).", "VASP, OFR2 relaxation in a fixed cell for the elastic constants, unfinished (40 atoms, 308 k-points, spin-polarised): 5.0 h on 32 vCPUs (Intel Xeon).", "Together these used 160 vCPU-hours."]}}